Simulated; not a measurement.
{"formula": "TiSe2", "space_group": "P-3m1", "property": "the elastic constants, and the bulk, shear and Young's moduli", "method": {"name": "small strains, starting from the crystal as relaxed in rVV10", "program": "VASP 6.6.1", "run_in": "rVV10", "as_run": ["VASP strained the relaxed crystal, in rVV10."], "by_quantity": ["bulk modulus: rVV10, Hill's mean"], "in_general": "The cell is strained slightly along each independent direction, its atoms are relaxed, and the elastic constants are read from the stresses, in the ground state's own method and magnetic order. The moduli are Hill's means for a dense polycrystal at 0 K. They say how a perfect crystal gives at first, and nothing of when it yields or breaks. Our DFT code, VASP or ABINIT gives the forces and stresses, and our own scripts fit the constants to them. Outside our DFT code they also relax the atoms, and they correct VASP's stress for its cutoff."}, "notes": ["VASP strained the relaxed crystal, in rVV10."], "values": {"bulk_modulus_in_GPa": 39, "shear_modulus_in_GPa": 23, "Young's_modulus_in_GPa": 58}, "structure": {"cell": {"a": 3.586, "c": 6.075}, "sites": [["Ti", "1a", 0, 0, 0], ["Se", "2d", "1/3", "2/3", 0.2553]], "relaxed_in": "rVV10", "starting_structure": "a measured one from the Crystallography Open Database"}, "notes_on_the_results": {"notes": ["Elastic constants in GPa (atoms relaxed under strains of about 2%, x along a and y in the plane of a and b): C₁₁ = 106, C₁₂ = 26.4, C₁₃ = 18.2, C₃₃ = 45.6, C₄₄ = 13.4, C₁₄ = −4.2.", "A polycrystal, by Hill's mean: bulk modulus 39.1 GPa, shear modulus 23.1 GPa, Young's modulus 57.8 GPa, Poisson's ratio 0.25."]}, "run_times": {"this_calculation": ["The learned potential PET-OMat, finite-difference Hessian to precondition DFT's relaxation, 4 runs (3 atoms): 11 s each on 4 vCPUs (AMD EPYC), summing to 44 s.", "VASP, rVV10 relaxation in a fixed cell for the elastic constants, 4 runs (3 atoms, 5,292 k-points, 3 steps): 7.6 to 11 min each on 16 vCPUs, summing to 34 min.", "Together these used 9.2 vCPU-hours."]}}